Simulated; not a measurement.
{"property": "binding energies and charge levels of a defect pair", "host": "rock-salt MgO", "formula": "MgO", "space_group": "Fm-3m", "defect": "B on a site of Mg next to an interstitial H", "symbol": "B_Mg–H_i", "method": "The defects' values and the gaps are calculated by DFT, and not measured. The main ones are the hybrid HSE06's, with PBE0's and r²SCAN's beside them where those were obtained. The program is the DFT code, a plane-wave PAW code, at 420 eV, with one mean-value k-point in each supercell. In every functional the cell is held at r²SCAN's lattice, and the host's sites and the distances between them are r²SCAN's. At each charge r²SCAN relaxed many starts in the small cell (sites, bonds made or broken, spins and random moves), and the best of those in the main cell. HSE06 then relaxed the best few at the charges that might be stable, with further starts where a carrier might settle on one atom. PBE0, whose gap is wider, relaxed HSE06's lowest states again. Charged cells have Kumagai and Oba's correction (Phys. Rev. B 89, 195205), by our own code, with the static permittivity. Band edges are the perfect crystal's in the same functional, a hybrid's from a coarse mesh plus r²SCAN's change to a fine one, and they aren't shifted to the measured gap. As a check of the size, r²SCAN's lowest structures were relaxed again in the large cell. There is no spin–orbit coupling, dispersion term or vibrational energy. Each run's spin is collinear and fixed. Open shells with no net spin were tried only on dangling bonds in a covalent crystal, or where some moments had turned over by themselves. Holes on separate anions were mostly tried only with parallel spins, so their net spin is undecided.", "known_error": "Against 60 measured levels of pairs, most of them in Si and none a deep one in an oxide, this method's HSE06 missed by 0.09 eV on average and by at most 0.42, so close levels or spins may be in the wrong order, and 14 of the 60 came out metastable or at or beyond a band's edge. Against 18 measured binding energies HSE06 missed by 0.21 eV on average and by at most 0.74, nearly always binding too strongly. Other functionals' values weren't checked against measurements. Levels in wide-gap oxides and nitrides are probably less sure, since they move with the share of exact exchange. The large cell moved about 95% of r²SCAN's levels and bindings by 0.09 eV or less, though it tends to move a layered host's further. Searching 61 defects again, with three times the random moves, found a lower state in HSE06 for 5 of them, by 0.2 to 0.5 eV, and at 7 of 183 stable charges.", "definitions": "The two parts are nearest neighbours of their kinds of site, and an interstitial lies beside its partner or on an atom beside it. A binding energy is the separate parts' energy less the pair's, so it's positive where they attract. At a fixed charge the parts share it in the cheapest way that their counted states allow, which may leave a hole (h⁺) or an electron (e⁻) to the crystal. At a given Fermi level each has its own stable charge, and electrons come and go at that level. A neutral defect is the lowest of its neutral state and its charged ones with their carriers given to the crystal, at the band's edge or self-trapped. Each charge has the lowest sites, shape and spin that were found for it, so a level may join states on unlike sites. Levels are thermodynamic. Stable charges, structures and unlabelled values are HSE06's. A level at or just beyond an edge is of a localised state, and may lie inside the real gap, above all where HSE06's is too narrow. Another functional's values are for the same charges, from its own valence band, and may lie outside its own gap. They're left out where no such state was obtained in it, or its lowest isn't counted. A state isn't counted if a carrier has over 30% of its weight spread on the far half of the atoms, so shallow, hydrogen-like levels are missing, and such a donor or acceptor shows as charged across the gap. Nor is one in which the host breaks down at an extreme charge, by joining its anions with more holes than the parts bring or by further atoms leaving their sites, though most that have a milder charge's shape do count, as do most pairs with v_O at +2. Such states weren't searched in full. A state's energy is its cell's less the perfect cell's, with its electrons exchanged at the valence band's top and no reservoir for its atoms. Its nearest atoms are in Å from its middle. An atom's moment is the spin in its share of the cell, which can be a neighbour's dangling bond's. A small v is a vacancy.", "notes_with_values_in_HSE06_unless_they_name_another_method": ["Some of these results are doubtful; see the notes after them."], "band_gap_eV": {"HSE06": 6.54, "PBE0": 7.28, "r2SCAN": 5.68}, "binding_energies": {"at_fixed_charge": [{"reaction": "B_Mg(+1) + H_i(+1) → B_Mg–H_i(+2)", "binding_eV": {"HSE06": 1.16, "PBE0": 1.16, "r2SCAN": 1.17, "r2SCAN_in_the_large_cell": 1.19}}, {"reaction": "B_Mg(+1) + H_i(-1) → B_Mg–H_i(0)", "binding_eV": {"HSE06": 4.21, "PBE0": 4.22, "r2SCAN": 4.3, "r2SCAN_in_the_large_cell": 4.29}}], "by_fermi_level_in_HSE06": [{"fermi_level": "the valence band's top", "reaction": "B_Mg(+1) + H_i(+1) → B_Mg–H_i(+2)", "binding_eV": {"HSE06": 1.16}}, {"fermi_level": "mid-gap", "reaction": "B_Mg(+1) + H_i(+1) → B_Mg–H_i(+2)", "binding_eV": {"HSE06": 1.16}}, {"fermi_level": "the conduction band's bottom", "reaction": "B_Mg(-2) + H_i(-1) → B_Mg–H_i(0) + 3 e⁻", "binding_eV": {"HSE06": 3.01}}], "between_neutral_defects_in_HSE06": {"binding_eV": {"HSE06": 5.73}, "with_their_carriers_in_the_crystal": []}}, "stable_charges_in_HSE06": [2, 0], "charge_transition_levels": [{"transition": "(+2/0)", "above_valence_band_eV": {"HSE06": 3.32, "PBE0": 3.7, "r2SCAN": 2.46, "r2SCAN_in_the_large_cell": 2.47}, "below_conduction_band_in_HSE06_eV": 3.22}], "levels_of_metastable_charges_between": [{"transition": "(+2/+1)", "above_valence_band_eV": {"HSE06": 4.43, "r2SCAN": 3.46}, "below_conduction_band_in_HSE06_eV": 2.12}, {"transition": "(+1/0)", "above_valence_band_eV": {"HSE06": 2.21, "r2SCAN": 1.47}, "below_conduction_band_in_HSE06_eV": 4.33}], "levels_at_or_just_beyond_an_edge_in_HSE06": [{"transition": "(0/-2)", "above_valence_band_eV": {"HSE06": 6.66, "PBE0": 7.05, "r2SCAN": 5.87, "r2SCAN_in_the_large_cell": 5.85}, "below_conduction_band_in_HSE06_eV": -0.12, "below_conduction_band_in_PBE0_eV": 0.23}], "parts_alone": {"B_Mg": {"stable_charges_in_HSE06": [1, 0, -1, -2], "charge_transition_levels": [{"transition": "(+1/0)", "above_valence_band_eV": {"HSE06": 5.69, "PBE0": 6.07, "r2SCAN": 4.74, "r2SCAN_in_the_large_cell": 4.74}, "below_conduction_band_in_HSE06_eV": 0.85}, {"transition": "(0/-1)", "above_valence_band_eV": {"HSE06": 6.22, "PBE0": 6.6, "r2SCAN": 5.43, "r2SCAN_in_the_large_cell": 5.42}, "below_conduction_band_in_HSE06_eV": 0.32}, {"transition": "(-1/-2)", "above_valence_band_eV": {"HSE06": 6.52, "PBE0": 6.91, "r2SCAN": 5.8, "r2SCAN_in_the_large_cell": 5.76}, "below_conduction_band_in_HSE06_eV": 0.02}]}, "H_i": {"stable_charges_in_HSE06": [1, -1], "charge_transition_levels": [{"transition": "(+1/-1)", "above_valence_band_eV": {"HSE06": 4.84, "PBE0": 5.23, "r2SCAN": 4.03, "r2SCAN_in_the_large_cell": 4.02}, "below_conduction_band_in_HSE06_eV": 1.7}], "levels_of_metastable_charges_between": [{"transition": "(+1/0)", "above_valence_band_eV": {"HSE06": 5.52, "r2SCAN": 4.54}, "below_conduction_band_in_HSE06_eV": 1.02}, {"transition": "(0/-1)", "above_valence_band_eV": {"HSE06": 4.17, "r2SCAN": 3.51}, "below_conduction_band_in_HSE06_eV": 2.37}]}}, "states": [{"method": "HSE06", "charge": 2, "stable_for_fermi_levels_eV": [0.0, 3.32], "net_spin_μB": 0, "structure": "One B lies between the sites, with 3 O at 1.39 to 1.40 Å and 3 Mg at 2.39 to 2.41 Å. One H lies between the sites, with 1 O at 0.97 Å. A 6-fold site of Mg is empty, 1.01 Å from the B and 1.23 Å from the H. Those two atoms are 2.12 Å apart.", "energy_eV": {"HSE06": 1749.646}, "of_which_Kumagai_Oba_correction_eV": 0.616, "nearest_atoms": ["B 0.45 -0.45 0.80", "H -0.33 0.33 -1.00", "O -0.14 0.14 -1.93", "O -0.02 0.02 2.02", "O -0.03 -1.66 0.29", "O 1.66 0.03 0.29", "O -2.32 0.12 0.15", "Mg -2.33 0.13 -1.91", "Mg -0.13 2.33 -1.91", "O -0.12 2.32 0.15", "Mg 2.11 0.14 2.42", "Mg -0.14 -2.11 2.42", "Mg 2.10 -2.10 0.18", "Mg 2.00 0.12 -1.95", "Mg -0.12 -2.01 -1.95", "O 1.98 -1.98 2.29", "O -2.22 2.22 -1.92", "Mg -2.18 2.18 0.17"]}, {"method": "HSE06", "charge": 1, "stable_for_fermi_levels_eV": null, "net_spin_μB": 1, "structure": "One B lies 0.76 Å from a 6-fold site of Mg, with 3 O at 1.47 to 1.50 Å, 1 H at 1.56 Å and 3 Mg at 2.49 to 2.51 Å. One H lies between the sites, with 1 O at 1.15 Å. Those two atoms are 1.56 Å apart. Its largest moments, in μB, are 0.33 on B, 0.27 on H and 0.16 on O.", "energy_eV": {"HSE06": 1754.072}, "of_which_Kumagai_Oba_correction_eV": 0.124}, {"method": "HSE06", "charge": 0, "stable_for_fermi_levels_eV": [3.32, 6.54], "net_spin_μB": 0, "structure": "One B lies 0.75 Å from a 6-fold site of Mg, with 1 H at 1.14 Å, 3 O at 1.54 to 1.55 Å and 3 Mg at 2.51 Å. One H lies between the sites, with 1 B at 1.14 Å and 6 O at 2.12 to 2.20 Å. Those two atoms are 1.14 Å apart.", "energy_eV": {"HSE06": 1756.285}, "of_which_Kumagai_Oba_correction_eV": 0, "nearest_atoms": ["B 0.33 -0.33 0.33", "H -0.33 0.33 -0.33", "O 0.03 -0.03 1.81", "O 0.03 -1.81 0.03", "O 1.81 -0.03 0.03", "O -0.10 0.10 -2.43", "O -0.10 2.43 -0.10", "O -2.43 0.10 -0.10", "Mg 2.08 0.08 2.08", "Mg -0.08 -2.08 2.08", "Mg 2.08 -2.08 -0.08", "Mg -2.15 2.15 -0.11", "Mg -2.15 0.11 -2.15", "Mg -0.11 2.16 -2.15"], "next_state_found": {"method": "HSE06", "higher_by_eV": {"HSE06": 0.27}, "net_spin_μB": 0, "structure": "One B lies 0.73 Å from a 6-fold site of Mg, with 1 H at 1.13 Å, 2 O at 1.42 Å and 1 Mg at 2.42 Å. One H lies between the sites, with 1 B at 1.13 Å and 6 O at 2.04 to 2.30 Å. Those two atoms are 1.13 Å apart."}}, {"method": "HSE06", "charge": -1, "stable_for_fermi_levels_eV": null, "net_spin_μB": 1, "structure": "One H lies on a 6-fold site of Mg, with 1 B at 1.15 Å and 6 O at 2.14 to 2.48 Å. One B lies 0.92 Å from a 6-fold site of Mg, with 1 H at 1.15 Å, 2 O at 1.53 Å and 3 Mg at 2.29 to 2.45 Å. Those two atoms are 1.15 Å apart. Its largest moments, in μB, are 0.52 on B and 0.11 on O.", "energy_eV": {"HSE06": 1763.424}, "of_which_Kumagai_Oba_correction_eV": 0.225}, {"method": "HSE06", "charge": -2, "stable_for_fermi_levels_eV": null, "net_spin_μB": 0, "structure": "One H lies on a 6-fold site of Mg, with 1 B at 1.17 Å and 6 O at 2.16 to 2.48 Å. One B lies 0.95 Å from a 6-fold site of O, with 1 H at 1.17 Å, 1 O at 1.38 Å and 2 Mg at 2.20 Å. Those two atoms are 1.17 Å apart.", "energy_eV": {"HSE06": 1769.607}, "of_which_Kumagai_Oba_correction_eV": 0.802}, {"method": "HSE06", "charge": -3, "stable_for_fermi_levels_eV": null, "net_spin_μB": 1, "structure": "One H lies between the sites, with 1 B at 1.19 Å, 5 O at 2.20 to 2.59 Å and 2 Mg at 2.61 Å. One B lies 0.55 Å from a 6-fold site of O, with 1 H at 1.19 Å, 1 O at 1.44 Å and 4 Mg at 2.14 to 2.44 Å. A 6-fold site of Mg is empty, 0.52 Å from the H and 1.61 Å from the B. Those two atoms are 1.19 Å apart. Of the host's other atoms, these have drawn apart: O–Mg from 2.10 to 2.98 Å and O–Mg from 2.10 to 2.96 Å. Its largest moments, in μB, are 0.48 on B and 0.12 on O.", "energy_eV": {"HSE06": 1776.714}, "of_which_Kumagai_Oba_correction_eV": 1.764}], "search": {"charges_tried": [-4, -3, -2, -1, 0, 1, 2], "r2SCAN_relaxations_in_the_small_cell": 395, "r2SCAN_relaxations_in_the_main_cell": 34, "HSE06_relaxations": 10}, "host_crystal": {"lattice": "relaxed in r²SCAN", "primitive_cell_Å": ["2.1022 -2.1022 0.0000", "-2.1022 0.0000 -2.1022", "2.1022 2.1022 0.0000"], "atoms_Å": ["Mg 0.0000 0.0000 0.0000", "O 2.1022 0.0000 0.0000"], "static_permittivity_in_r2SCAN_xx_yy_zz": [9.8, 9.8, 9.8], "supercells": {"small": {"atoms": 78, "nearest_image_Å": 9.9}, "main": {"atoms": 160, "nearest_image_Å": 12.6, "matrix": [[1, 4, 5], [-1, -2, 3], [3, -2, -1]], "k_point": [0.23, -0.23, -0.25]}, "large": {"atoms": 350, "nearest_image_Å": 16}}}, "notes_on_the_results": {"notes_with_values_in_HSE06_unless_they_name_another_method": ["B_Mg(-2) has more electrons than such parts usually hold, near the conduction band, so some may be the host's own."]}, "run_times": ["search of many r²SCAN relaxations, four at a time, in the small cell, 11 runs (78 to 79 atoms): 520 to 2,804 s each on 16 vCPUs (AMD EPYC, Intel Xeon).", "r²SCAN relaxation, in the main cell, 35 runs: 43 to 340 s each on 8 vCPUs (AMD EPYC, Intel Xeon).", "HSE06 band edges, in the primitive cell (2 atoms): 10 s on 32 vCPUs (AMD EPYC).", "r²SCAN band edges, in the primitive cell, 2 runs (2 atoms): 6 to 21 s each on 32 vCPUs (AMD EPYC).", "HSE06 relaxation, in the main cell, 11 runs: 5 to 14 s each on one H100.", "r²SCAN relaxation, in the large cell, 4 runs: 5 to 6 s each on one H100.", "PBE0 relaxation, in the main cell, 4 runs: 5 s each on one H100.", "PBE0 band edges, in the primitive cell (2 atoms): 7 s on 32 vCPUs (AMD EPYC)."]}